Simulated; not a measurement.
{"material": "amorphous SiO₂/largely crystalline HfO₂ with an oxide layer of 50% Ca and 50% Ce, at 10.9×10¹⁴ cations/cm²", "family": "thinner and thicker dipole layers between amorphous silica and largely crystalline hafnia", "design": {"dopant": "Ca", "codopant": "Ce", "share": 50, "cations": 12}, "added_cations_1e14_per_cm2": {"Ca": 5.44, "Ce": 5.44}, "method": "Learned potentials made this structure. NEP89 quenched the two films, and PET-MAD relaxed them, and then, with every mass set to 25 u, melted the middle of the stack at 5000 K, held it at 3200 K for 4.5 ps, cooled it to 1400 K in 9 ps and then to 100 K, and relaxed it. r²SCAN at 500 eV (PAW, Γ point, dipole correction) then relaxed it for up to 12 steps, towards 0.12 eV/Å. Atoms tagged 0 stayed where the potentials put them, and those tagged 2 moved as one body. The undoped stacks' and crystalline oxides' values were calculated beforehand in the DFT code, with the same PAW files. A threshold shift is the vacuum step of a blank, which is the same stack with a layer of HfO₂, less this stack's. The blank's layer has as many cations as this one. What HSE06 adds to the blank is taken from a blank with eight. No cell was tested for whether bonds still join the silica to the hafnia.", "check_against_measurements": "At this dose the method failed its check. With La, Al and Y, mean shifts from the blank were 0.37 V off, where predicting no shift gives 0.29, though the three came out in the measured order. From the stack with no layer, which wasn't the check's zero, they were 0.20 V off. The measured values were interpolated or scaled from other doses, and the other elements and quantities are unchecked at this one. No measured shift was compared for Ca. No measured shift was compared for Ce.", "limits": "There is no silicon channel, gate metal or fixed charge, and the layer was put at the interface by hand. The potentials have no explicit long-range electrostatics. PET-MAD's energies favour large dipoles more than r²SCAN's do, so it probably exaggerates differences between layers. The slab's free faces can set its gap. The melt's height is fixed by an assumed volume for each oxide, which the added thickness mostly repeats.", "note": "This is one small glass. Its step scatters from glass to glass by 0.6 to 1.2 V, depending on the layer, so only the mean of many is a prediction. A state's shares are as the DFT code divides it among the atoms, and another division would give other shares.", "zero_of_the_shifts": "The blank only adds HfO₂ to HfO₂, which should shift nothing, yet its vacuum step lies 0.41 ± 0.05 V from that of the stack with no layer, for an unknown cause. So the zero of these shifts is unsure by about that much, and those from the blank were mostly more negative than the measured ones.", "threshold_shift_of_all_cells_V": {"mean": -0.842, "standard_error": 0.06, "cells": 122, "mean_from_the_stack_with_no_layer": -0.416}, "r2SCAN": {"vacuum_step_hafnia_less_silica_eV": -1.961, "slab_gap_eV": 0.839, "highest_filled_state_shares": {"O": 0.94, "Si": 0.04, "Hf": 0.0, "Ce": 0.01, "Ca": 0.01}, "lowest_empty_state_shares": {"O": 0.04, "Si": 0.0, "Hf": 0.0, "Ce": 0.96, "Ca": 0.0}, "threshold_shift_V": 0.016, "largest_force_left_eV_per_angstrom": 0.089, "dopants": {"Ca": {"effective_coordination_number": 5.25, "oxygen_bond_angstrom": 2.363, "share_of_its_oxygens_on_Si": 0.54, "share_of_its_oxygens_on_Hf": 0.36}, "Ce": {"effective_coordination_number": 4.31, "oxygen_bond_angstrom": 2.168, "share_of_its_oxygens_on_Si": 0.4, "share_of_its_oxygens_on_Hf": 0.6}}, "Si_O_Si_bridges": 38, "oxygens_on_one_Si": 20, "O_O_bonds": 0}, "structure_from_the_learned_potentials": {"cell_angstrom": [10.5, 10.5, 30.0], "elements": "O O O O O Si Si O O O O O O O Si O O Si O O O Si Si Si Si O O Si O O O Si O Si O O O O O O O Si O O O Si O Si O O Si Si O O Si O Si O O Si Si O O O Si O Si O O Si O Si Hf Hf Hf Hf Hf O O O O Hf O O Hf O Hf Hf Hf O O O O Hf O Hf O O O O O O O O O O O O O O O Hf Hf O Hf O Hf O O O Hf O Hf O O O O Hf O Hf O Hf Hf Hf O O O O O O O O O Hf O O Ce O Ce Ce O Ca Ce Ca O O O O O O Ca Ca O Ca O Ce O O O O O Ce O Ca", "tags": "111011110011111000011110100010110000011011011000010000010010110001100001212121212122212122111222111222212211211212212212111122111111212212212211111111111111111111111111111111", "positions_angstrom": [[1.283, 9.989, 20.608], [9.511, 9.86, 17.728], [10.47, 1.942, 11.789], [6.349, 4.383, 5.677], [6.693, 8.833, 9.321], [10.293, 8.396, 17.51], [0.907, 4.592, 16.588], [9.122, 6.904, 12.018], [3.03, 7.819, 6.03], [0.044, 4.913, 8.408], [10.499, 0.45, 9.626], [6.599, 3.395, 9.585], [5.436, 10.264, 11.158], [4.811, 4.946, 10.516], [5.447, 6.292, 14.234], [4.617, 9.996, 6.198], [5.6, 1.878, 5.684], [1.66, 4.864, 8.464], [2.139, 3.711, 7.432], [2.043, 4.691, 10.009], [5.25, 7.669, 11.357], [6.31, 5.007, 10.031], [2.486, 9.073, 9.341], [7.954, 4.515, 5.942], [8.105, 5.765, 12.572], [3.749, 8.804, 8.378], [10.024, 2.492, 7.363], [2.183, 3.877, 5.811], [1.681, 3.087, 16.726], [4.959, 3.397, 7.757], [10.273, 9.131, 12.564], [9.619, 1.516, 10.486], [3.728, 3.622, 5.381], [8.817, 10.15, 6.078], [9.662, 0.844, 5.346], [1.021, 2.878, 5.216], [1.15, 9.013, 8.376], [7.586, 8.927, 11.801], [6.596, 6.228, 9.027], [2.187, 6.271, 7.869], [9.043, 4.786, 13.427], [4.029, 0.596, 10.949], [5.723, 0.973, 8.156], [9.505, 8.562, 9.966], [2.868, 0.037, 9.975], [6.803, 7.678, 8.228], [1.872, 5.429, 5.402], [10.202, 9.527, 8.86], [5.679, 7.827, 7.059], [2.332, 8.051, 10.538], [5.149, 3.364, 6.129], [10.038, 2.383, 5.735], [9.385, 9.998, 7.579], [8.171, 4.303, 7.557], [5.798, 0.552, 6.574], [4.582, 1.998, 10.262], [9.48, 3.697, 8.305], [8.848, 3.365, 5.195], [0.331, 0.797, 15.184], [4.233, 8.568, 6.864], [6.223, 8.843, 10.898], [9.43, 3.062, 9.786], [7.244, 10.468, 6.194], [8.555, 5.945, 5.425], [9.135, 7.288, 6.144], [1.311, 8.464, 18.347], [5.444, 2.4, 8.934], [8.223, 7.359, 7.503], [0.26, 7.228, 6.322], [1.817, 6.752, 6.357], [8.934, 8.699, 5.343], [9.171, 8.52, 11.585], [0.923, 1.388, 24.369], [5.03, 4.842, 20.781], [3.517, 3.139, 23.284], [5.294, 8.499, 20.721], [8.765, 6.639, 23.26], [9.01, 10.049, 20.871], [2.401, 4.887, 22.988], [6.35, 3.065, 20.745], [7.646, 4.89, 22.976], [5.361, 4.884, 17.412], [4.888, 3.143, 24.757], [7.33, 10.133, 24.794], [6.182, 1.387, 24.38], [1.407, 1.198, 18.506], [3.518, 6.64, 23.281], [4.972, 1.258, 17.104], [8.763, 10.138, 23.259], [2.074, 3.136, 24.805], [1.534, 5.245, 15.263], [1.164, 6.404, 20.391], [3.769, 6.562, 21.05], [6.182, 4.888, 24.377], [10.132, 3.138, 24.735], [0.927, 4.886, 24.37], [4.188, 3.24, 17.151], [5.587, 5.098, 15.389], [8.889, 4.878, 19.095], [4.927, 1.395, 22.798], [4.928, 8.389, 22.797], [7.331, 6.639, 24.791], [2.073, 6.639, 24.797], [3.822, 1.524, 19.082], [7.647, 8.388, 22.973], [10.174, 1.392, 22.779], [4.077, 6.559, 17.363], [6.558, 1.393, 13.532], [10.175, 8.392, 22.78], [3.889, 8.364, 19.217], [2.096, 2.991, 13.397], [6.184, 8.386, 24.375], [7.669, 3.209, 19.187], [7.33, 3.14, 24.793], [0.926, 8.39, 24.368], [1.116, 3.478, 20.039], [3.516, 10.142, 23.28], [4.886, 10.142, 24.752], [9.41, 7.581, 18.663], [2.072, 10.139, 24.801], [7.674, 6.605, 19.243], [9.026, 6.609, 21.096], [2.489, 3.101, 18.638], [6.384, 10.244, 20.848], [10.133, 6.64, 24.735], [4.887, 6.64, 24.757], [4.324, 1.548, 15.178], [2.685, 10.162, 19.162], [6.973, 6.328, 13.611], [2.735, 6.58, 19.073], [3.849, 3.133, 21.206], [10.227, 4.828, 20.63], [8.764, 3.139, 23.26], [5.14, 1.437, 20.693], [2.399, 1.391, 22.985], [10.175, 4.887, 22.783], [9.031, 3.233, 21.108], [2.402, 8.392, 22.987], [4.925, 4.893, 22.798], [1.495, 5.262, 17.962], [10.131, 10.144, 24.734], [7.646, 1.388, 22.982], [3.83, 10.203, 21.025], [7.857, 10.346, 19.266], [3.806, 10.148, 17.348], [5.187, 7.799, 14.826], [3.246, 3.738, 14.687], [3.506, 0.668, 12.472], [5.317, 0.053, 13.93], [0.064, 8.307, 20.578], [3.768, 4.766, 19.151], [7.094, 2.527, 11.729], [5.32, 8.334, 17.011], [0.064, 1.465, 20.567], [6.747, 8.594, 18.957], [6.878, 6.518, 17.293], [9.893, 4.052, 16.532], [1.682, 5.993, 12.49], [10.356, 7.736, 16.083], [6.329, 6.777, 20.81], [1.117, 0.55, 12.999], [8.047, 4.906, 15.673], [4.278, 5.61, 13.373], [0.615, 4.095, 11.828], [6.969, 3.49, 17.26], [10.315, 1.502, 16.848], [6.365, 1.249, 18.801], [8.156, 1.007, 10.757], [7.365, 4.995, 11.325], [6.338, 4.959, 19.211], [8.926, 1.636, 18.846], [3.317, 6.292, 11.313], [6.143, 10.289, 16.235], [0.364, 7.018, 13.971]]}, "structure_after_r2SCAN": {"cell_angstrom": [10.5, 10.5, 30.0], "elements": "O O O O O Si Si O O O O O O O Si O O Si O O O Si Si Si Si O O Si O O O Si O Si O O O O O O O Si O O O Si O Si O O Si Si O O Si O Si O O Si Si O O O Si O Si O O Si O Si Hf Hf Hf Hf Hf O O O O Hf O O Hf O Hf Hf Hf O O O O Hf O Hf O O O O O O O O O O O O O O O Hf Hf O Hf O Hf O O O Hf O Hf O O O O Hf O Hf O Hf Hf Hf O O O O O O O O O Hf O O Ce O Ce Ce O Ca Ce Ca O O O O O O Ca Ca O Ca O Ce O O O O O Ce O Ca", "tags": "111011110011111000011110100010110000011011011000010000010010110001100001212121212122212122111222111222212211211212212212111122111111212212212211111111111111111111111111111111", "positions_angstrom": [[1.093, 10.132, 20.365], [9.318, 10.004, 17.501], [10.141, 1.954, 11.84], [6.349, 4.383, 5.677], [6.703, 8.84, 9.311], [10.103, 8.542, 17.285], [0.756, 4.699, 16.371], [9.106, 6.943, 12.061], [3.03, 7.819, 6.03], [0.044, 4.913, 8.408], [10.491, 0.439, 9.671], [6.609, 3.407, 9.607], [5.358, 10.253, 11.127], [4.707, 4.952, 10.349], [5.358, 6.396, 14.054], [4.617, 9.996, 6.198], [5.6, 1.878, 5.684], [1.66, 4.864, 8.464], [2.139, 3.711, 7.432], [2.012, 4.677, 10.006], [5.273, 7.656, 11.329], [6.225, 5.015, 9.941], [2.484, 9.129, 9.321], [7.954, 4.515, 5.942], [8.015, 5.816, 12.486], [3.749, 8.804, 8.378], [10.024, 2.492, 7.363], [2.183, 3.877, 5.811], [1.498, 3.198, 16.524], [4.959, 3.397, 7.757], [10.245, 9.19, 12.521], [9.506, 1.479, 10.422], [3.728, 3.622, 5.381], [8.817, 10.15, 6.078], [9.662, 0.844, 5.346], [1.021, 2.878, 5.216], [1.15, 9.013, 8.376], [7.563, 8.982, 11.785], [6.544, 6.219, 8.941], [2.187, 6.271, 7.869], [8.796, 4.621, 13.216], [3.994, 0.649, 10.864], [5.723, 0.973, 8.156], [9.498, 8.55, 9.958], [2.833, 0.123, 9.882], [6.803, 7.678, 8.228], [1.872, 5.429, 5.402], [10.202, 9.527, 8.86], [5.679, 7.827, 7.059], [2.326, 8.189, 10.588], [5.149, 3.364, 6.129], [10.038, 2.383, 5.735], [9.385, 9.998, 7.579], [8.171, 4.303, 7.557], [5.798, 0.552, 6.574], [4.524, 2.038, 10.204], [9.48, 3.697, 8.305], [8.848, 3.365, 5.195], [0.318, 0.772, 15.083], [4.233, 8.568, 6.864], [6.201, 8.86, 10.867], [9.434, 3.075, 9.792], [7.244, 10.468, 6.194], [8.555, 5.945, 5.425], [9.135, 7.288, 6.144], [1.113, 8.628, 18.109], [5.47, 2.405, 8.937], [8.223, 7.359, 7.503], [0.26, 7.228, 6.322], [1.817, 6.752, 6.357], [8.934, 8.699, 5.343], [9.138, 8.555, 11.563], [0.7, 1.543, 24.117], [4.828, 4.985, 20.545], [3.294, 3.293, 23.032], [5.093, 8.666, 20.476], [8.543, 6.793, 23.009], [8.802, 10.209, 20.604], [2.178, 5.042, 22.736], [6.141, 3.212, 20.53], [7.423, 5.044, 22.724], [5.162, 5.024, 17.216], [4.665, 3.297, 24.506], [7.107, 10.287, 24.542], [5.959, 1.541, 24.128], [1.204, 1.345, 18.292], [3.295, 6.795, 23.029], [4.789, 1.424, 16.878], [8.541, 10.293, 23.008], [1.852, 3.29, 24.553], [1.448, 5.367, 15.086], [0.944, 6.568, 20.138], [3.55, 6.714, 20.804], [5.96, 5.043, 24.126], [9.91, 3.292, 24.484], [0.704, 5.04, 24.119], [3.981, 3.398, 16.917], [5.408, 5.209, 15.213], [8.707, 5.035, 18.83], [4.704, 1.549, 22.547], [4.705, 8.543, 22.545], [7.108, 6.793, 24.54], [1.85, 6.793, 24.546], [3.634, 1.66, 18.831], [7.424, 8.542, 22.721], [9.952, 1.546, 22.527], [3.881, 6.707, 17.136], [6.601, 1.639, 13.402], [9.952, 8.547, 22.529], [3.696, 8.516, 18.962], [1.927, 2.999, 13.252], [5.961, 8.54, 24.124], [7.486, 3.36, 18.983], [7.108, 3.294, 24.542], [0.704, 8.544, 24.116], [0.904, 3.63, 19.803], [3.293, 10.296, 23.028], [4.664, 10.296, 24.5], [9.205, 7.73, 18.424], [1.849, 10.293, 24.55], [7.475, 6.756, 19.02], [8.804, 6.759, 20.846], [2.303, 3.243, 18.428], [6.19, 10.4, 20.606], [9.911, 6.794, 24.483], [4.664, 6.794, 24.505], [4.266, 1.759, 14.941], [2.488, 10.307, 18.907], [6.934, 6.406, 13.566], [2.542, 6.727, 18.85], [3.628, 3.279, 20.943], [10.03, 4.992, 20.376], [8.541, 3.294, 23.009], [4.94, 1.585, 20.453], [2.176, 1.545, 22.734], [9.952, 5.041, 22.531], [8.814, 3.391, 20.842], [2.179, 8.546, 22.736], [4.702, 5.048, 22.546], [1.311, 5.385, 17.746], [9.908, 10.299, 24.482], [7.423, 1.542, 22.731], [3.63, 10.355, 20.776], [7.655, 10.499, 18.999], [3.621, 10.3, 17.08], [5.044, 7.892, 14.623], [3.121, 3.895, 14.422], [3.454, 0.736, 12.388], [5.331, 0.281, 13.725], [-0.156, 8.475, 20.34], [3.582, 4.917, 18.92], [7.611, 2.798, 11.828], [5.122, 8.479, 16.791], [-0.144, 1.61, 20.316], [6.542, 8.751, 18.707], [6.668, 6.66, 17.08], [9.741, 4.177, 16.271], [1.628, 5.948, 12.423], [10.183, 7.859, 15.872], [6.11, 6.94, 20.571], [1.046, 0.646, 12.895], [7.868, 5.028, 15.526], [4.237, 5.662, 13.168], [0.517, 4.113, 11.716], [6.771, 3.633, 17.05], [10.153, 1.629, 16.623], [6.177, 1.417, 18.578], [8.006, 1.046, 10.562], [7.257, 5.154, 11.225], [6.162, 5.099, 19.006], [8.739, 1.788, 18.572], [3.252, 6.321, 11.173], [5.98, 10.438, 16.042], [0.423, 7.216, 13.818]]}, "run_times": ["melt and quench of 2 cells with the learned potential PET-MAD, 64 runs (174 atoms): 2,897 to 6,172 s each on 4 vCPUs (AMD EPYC, Intel Xeon).", "r²SCAN relaxation, 128 runs (174 atoms): 492 to 6,508 s each on 16 vCPUs (AMD EPYC, Intel Xeon).", "HSE06 single point, 3 runs (174 atoms): 1,021 to 1,399 s each on 16 vCPUs (Intel Xeon)."]}